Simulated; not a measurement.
{"formula": "Ge4Se3S", "space_group": "P-1", "property": "effective masses", "method": {"name": "r²SCAN+rVV10 without spin–orbit coupling or phonons, as the bare bands' conductivity masses, averaged over each edge's carriers at 300 K", "program": "The DFT code and BoltzTraP2 26.3.1", "known_error": "In our tests against HSE06 with spin–orbit coupling, r²SCAN's mean masses were 8% off for the electrons of 12 semiconductors and 13% off for the holes of nine, which were mostly too light."}, "notes": ["A carrier's mass is the harmonic mean over directions.", "The distance to the next band is the least at one k-point, among the states within 0.1 eV of the edge.", "The remaining notes are on the crystal's structure and ground state.", "The gap in r²SCAN+rVV10 is typically 20 to 30% too narrow, by our tests."], "values": {"electron_mass_mₑ": 0.28, "electron_masses_by_direction_mₑ": {"normal to the ab plane": 0.11, "at 24° from a": 1.0, "at 28° from the normal to the ac plane": 1.1}, "electron_mass_within_layers_mₑ": 1.0, "electron_density_of_states_mass_mₑ": 0.7, "effective_density_of_conduction_states_at_300_K_per_cm3": 1.5e+19, "conduction_bottom_at": "Γ", "distance_to_the_next_conduction_band_eV": 0.26, "hole_mass_mₑ": 1.0, "hole_masses_by_direction_mₑ": {"at 4° from the normal to the ab plane": 0.62, "at 36° from a": 1.4, "at 40° from the normal to the ac plane": 1.7}, "hole_mass_within_layers_mₑ": 1.5, "hole_density_of_states_mass_mₑ": 1.3, "effective_density_of_valence_states_at_300_K_per_cm3": 3.5e+19, "valence_top_at": "Γ", "distance_to_the_next_valence_band_eV": 0.59}, "structure": {"cell": {"a": 5.877, "b": 5.877, "c": 11.481, "alpha": 101.78, "beta": 102.24, "gamma": 100.62}, "sites": [["Ge", "2i", 0.1279, 0.2457, 0.1247], ["Ge", "2i", 0.2415, 0.6162, 0.6207], ["Ge", "2i", 0.244, 0.8698, 0.3799], ["Ge", "2i", 0.3624, 0.255, 0.8678], ["Se", "2i", 0.2074, 0.6968, 0.1511], ["Se", "2i", 0.2975, 0.8065, 0.8499], ["Se", "2i", 0.3034, 0.2988, 0.3547], ["S", "2i", 0.1889, 0.2113, 0.6501]], "relaxed_in": "r²SCAN+rVV10", "starting_structure": "an ordered model of a disordered alloy, made by putting other elements into a structure from the Materials Project or the Crystallography Open Database and relaxing it with the learned potential PET-OMat"}, "ground_state": {"method": "r²SCAN+rVV10", "program": "dft", "energy_above_hull_meV_per_atom": 31, "magnetic_order": "none"}, "run_times": {"this_property": ["r²SCAN+rVV10 single point with band energies, 5 runs (16 atoms, 32 k-points): from 15 s (bands at 85 k-points) to 33 s (bands at 320 k-points) on 16 vCPUs (AMD EPYC), summing to 2.1 min.", "BoltzTraP2, band interpolation and Boltzmann transport (16 atoms, 7 bands, 612 irreducible k-points): 7 s on 4 vCPUs (Intel Xeon).", "Together these used 34 vCPU-minutes."]}}